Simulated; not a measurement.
{"formula": "Y2GeNbN5", "space_group": "Cmc2_1", "property": "band gap under pressure", "method": {"name": "r²SCAN, from cells of slightly less and more volume with the shape and atoms relaxed, at 0 K", "program": "dft", "known_error": "In our tests of r²SCAN on nine mostly stiff crystals without moments, the gap's dE/d ln V was on average 1.0 eV from the measured one and its dE/dP 7 meV per GPa, though a soft crystal's error per GPa can be many times that."}, "caution": "Some of these results are doubtful; see the notes after them.", "values": {"gap_slope_with_pressure_meV_per_GPa": -1.0, "gap_slope_with_log_volume_eV": 0.17, "least_direct_gap_slope_with_log_volume_eV": 0.28, "hydrostatic_bulk_modulus_GPa": 170}, "structure": {"cell": {"a": 3.164, "b": 13.64, "c": 10.087}, "sites": [["Y", "4a", 0, 0.1174, 0], ["Y", "4a", 0, 0.1293, 0.4321], ["Ge", "4a", 0, 0.491, 0.2377], ["Nb", "4a", 0, 0.2259, 0.7073], ["N", "4a", 0, 0.057, 0.6644], ["N", "4a", 0, 0.2855, 0.0688], ["N", "4a", 0, 0.2965, 0.3428], ["N", "4a", 0, 0.3704, 0.7026], ["N", "4a", 0, 0.4995, 0.4202]], "relaxed_in": "r²SCAN", "starting_structure": "a calculated one from the Alexandria database"}, "ground_state": {"method": "r²SCAN", "program": "dft", "energy_above_hull_meV_per_atom": 4, "band_gap_eV": 0.59, "magnetic_order": "none"}, "notes_on_the_results": {"notes": ["With 2% less and more volume (steps of 0.02 in ln V), and the shape and atoms relaxed, the pressure changes by +3.63 and −3.19 GPa, which is a bulk modulus of 170 GPa. Each 1% of volume changes a by 0.23%, b by 0.28% and c by 0.49%.", "The r²SCAN gap changes by −4 meV when squeezed and by +2 meV when stretched, so dE/d ln V is 0.17 eV and dE/dP is −1.0 meV per GPa.", "The least direct gap changes by −5 meV when squeezed and by +6 meV when stretched, so its dE/d ln V is 0.28 eV and its dE/dP is −1.7 meV per GPa.", "Its elastic constants didn't settle whether the structure is mechanically stable, and these results are for it with its symmetry kept.", "A slope of under 1 eV in the volume is within the method's error, so even its sign is unsure.", "The remaining notes are on the crystal's structure and ground state.", "At its size, the gap in r²SCAN is typically 20 to 40% too narrow, by our tests, and can be under half the real one."]}, "run_times": {"this_property": ["r²SCAN relaxation in a fixed cell, 6 runs (18 atoms, 180 k-points): from 23 s to 48 s (both of those: 7 steps) on 16 vCPUs, summing to 3.6 min.", "r²SCAN single point with band energies, 3 runs (18 atoms, 120 k-points, bands at 56 k-points): 10 to 23 s each on 16 vCPUs, summing to 47 s.", "Together these used 70 vCPU-minutes."]}}